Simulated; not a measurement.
{"formula": "YRhBi", "space_group": "Pnma", "property": "plasma frequency and Fermi velocity", "method": {"name": "r²SCAN", "program": "The DFT code and BoltzTraP2 26.3.1", "known_error": "In our tests on 28 metals, its plasma frequencies missed the measured ones by 13% in the median and were mostly too high, most of all in the magnets Fe and FeSn, at 1.7 and 2.6 times the measured."}, "notes": ["BoltzTraP2 interpolated the bands from 910 irreducible k-points. The sums over the Fermi surface are at 300 K, without spin–orbit coupling. The plasma frequency is Drude's, unscreened. All electrons are taken to have one mean free path λ, which isn't calculated. Correlations that make electrons heavier are left out."], "caution": "The crystal's structure or ground state is in some doubt; see the notes after the results.", "structure": {"cell": {"a": 7.249, "b": 4.682, "c": 7.933}, "sites": [["Y", "4c", 0.011, 0.25, 0.1997], ["Rh", "4c", 0.2944, 0.25, 0.9224], ["Bi", "4c", 0.1891, 0.25, 0.5925]], "relaxed_in": "r²SCAN", "starting_structure": "a calculated one from the Alexandria database"}, "values": {"plasma_frequency_eV": 3.56, "rms_fermi_velocity_1e5_m_per_s": 4.73, "resistivity_times_mean_free_path_1e-16_ohm_m2": 19.4, "lowest_plasma_frequency_eV": 3.05, "highest_plasma_frequency_eV": 4.13, "resistivity_times_mean_free_path_along_best_axis_1e-16_ohm_m2": 14.3, "resistivity_times_mean_free_path_along_worst_axis_1e-16_ohm_m2": 28.4}, "ground_state": {"method": "r²SCAN", "program": "dft", "energy_above_hull_meV_per_atom": 39, "magnetic_order": "none"}, "notes_on_the_results": {"notes": ["The plasma frequency is 4.13 eV along b, 3.41 along a and 3.05 along c, with a root mean square of 3.56. On their own k-mesh, these sums have 0.48 states per eV and atom at the Fermi level.", "The resistivity times λ is 14.3 × 10⁻¹⁶ Ω m² along b, 20.3 along a and 28.4 along c, with a harmonic mean of 19.4.", "The remaining notes are on the crystal's structure and ground state.", "The crystal lies 39 meV per atom above another structure of this formula, one from our own calculations in space group F-43m."]}, "run_times": {"this_property": ["r²SCAN single point with band energies, 7 runs (12 atoms, 168 k-points): from 13 s (bands at 60 k-points) to 61 s (bands at 144 k-points) on 16 vCPUs, summing to 3.9 min.", "BoltzTraP2, band interpolation and Boltzmann transport, 4 runs (12 atoms, 6 bands): from 4 s (144 irreducible k-points) to 9 s (910 irreducible k-points) on 4 vCPUs (Intel Xeon), summing to 22 s.", "Together these used 64 vCPU-minutes."]}}